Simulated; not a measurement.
{"step": "(EtCp)* → cyclo[C(CHCH3)CHCHCHCH]* + H*", "abbreviations": {"EtCp": "ethylcyclopentadienyl, C7H9"}, "face": "CoAl(110)", "about": "Part of a network of reactions for the thermal atomic layer deposition of CoAl on itself. The slab was cut from the crystal at rev-vdW-DF2's lattice (a = 2.839 Å), and is 6.2 Å thick, with its lowest 50% of atoms held and Al and Co outermost. It's the face that NiAl and RhAl have lowest in rev-vdW-DF2, and its surface energy is 5% above that of CoAl's own lowest, (210), at the middle of the film's range of chemical potentials. In rev-vdW-DF2's tests of this slab with Cl, CO and an adatom, a finer k-mesh than the energies' moved an energy of adsorption by up to 0.02 eV (0.8%), a wider cell (where the site was the same) by 0.006 eV (0.3%), and more held layers by 0.04 eV (1.9%), where the percentages are of those energies' mean size. The clean slab has no moment in rev-vdW-DF2, but r²SCAN+rVV10 has a magnetic state that is 41 meV an atom lower, which isn't used.", "method": "Plane-wave PAW DFT in our DFT code. rev-vdW-DF2 made the structures and vibrations, from starts that learned potentials proposed, and r²SCAN+rVV10, optB88-vdW and RPBE are single points on those structures. optB88-vdW is close kin to rev-vdW-DF2, so their agreement shows little, and RPBE has no dispersion, so it binds large fragments too weakly. A star marks what is adsorbed. Each fragment is alone in its cell on a clean face, where a film that grows is crowded and rough. Energies are electronic, with no zero-point energy unless they say so. The slab is Al32Co32, with its lowest 32 atoms held, in a cell of 0.91 nm² by 25 Å, with a dipole correction. Its k-mesh is 2×2 shifted for structures and 3×3 shifted for energies, which are extrapolated from a Gaussian smearing of 0.2 eV. Each energy had a search for lower electronic states. rev-vdW-DF2's also tested for a magnet, and the other methods have spin only where it found one. Wavenumbers are with the slab held still, so by the reduced mass the stretch of a bond to one of its atoms is too low, by up to about half where that atom is much the lighter. Reactants and products are each at their lowest found, and apart, from runs that aren't among those timed here. Atoms count as bonded within 1.22 times the sum of their covalent radii plus 0.1 Å, and hollows of different stacking aren't told apart.", "search": "The learned potential PET-MAD began 18 scans and 40 guesses with the bonds half made, and refined the lowest, which it also tried at 24 other places. Another learned potential climbed from 32 copies of the lowest tops. DFT tried 2 of the lowest paths, and a lower one may exist. Moves between sites and conformers are taken to be faster than the step. One calculator jumped between all these structures, which is the likely cause of any warning on its trajectory's energy.", "known_errors": ["Against 15 barriers of small molecules on Ru, Rh, Ir and NiAl, derived from measurements (three are those of functionals that match molecular beams, one of them RPBE), the mean absolute error was 0.41 eV (46% of the mean size) in rev-vdW-DF2, 0.50 (55%) in r²SCAN+rVV10, 0.35 (39%) in optB88-vdW and 0.16 (18%) in RPBE. On average rev-vdW-DF2 put the 7 from the gas 0.56 eV (77%) too low, the 5 splittings on the surface 0.29 eV (31%) too low and the 3 recombinations 0.28 eV (22%) too high. In rev-vdW-DF2, 29 differences between them of over 0.2 eV (0.87 on average) were 58% off, and 86% had the right sign. So rev-vdW-DF2 missed our pass mark (0.2 eV and 25%, with differences under 50% off and 85% right in sign). RPBE met it. Trends between faces are barely tested. No measured case had a halogen, a precursor or a large ligand, or was on Mo or a silicide.", "A random 162 steps were searched again on PET-MAD alone, about three times as hard and from another seed. In rev-vdW-DF2 its top was over 0.1 eV lower (about 14% of a typical barrier) in 24, and that much higher in 11. Only 10 of the lower ones were converged saddles that lead to the products, and those were at most 0.5 eV lower.", "As a test of the program alone, VASP made r²SCAN+rVV10 single points on the same structures for 1099 steps of smaller fragments without spin. Its barriers differed from our DFT code's by a mean 0.004 eV (0.6% of their mean size), and by at most 0.03."], "outcome": "The top is a saddle that was converged on DFT's forces, with a negative curvature along its mode. DFT relaxations from its two sides gave the structures before and after it. Those could stop at 0.05 eV/Å, so either may be a shelf and no true minimum.", "top_above_the_reactants_eV": {"rev-vdW-DF2": 0.25, "r²SCAN+rVV10": 0.15, "optB88-vdW": 0.34, "RPBE": 0.49, "range": "0.34 eV, 111% of their mean size (0.19 eV without RPBE)"}, "reaction_energy_eV": {"rev-vdW-DF2": -0.46, "r²SCAN+rVV10": -0.66, "optB88-vdW": -0.36, "RPBE": -0.24, "range": "0.42 eV, 98% of their mean size (0.30 eV without RPBE)", "signs": "agree"}, "rates": {"about": "By transition-state theory, at kT/h over the highest in free energy of the top and the two sides, with no tunnelling, diffusion or count of equivalent paths. Where two fragments meet, a constant is per site, and is to be multiplied by both coverages. The adsorbate's atoms vibrate harmonically on a rigid slab, with imaginary modes and those under 50 cm⁻¹ raised to that, which understates the entropy of what is loosely bound.", "°C": [200, 300, 400], "forward": {"rev-vdW-DF2_zero_point_change_to_the_top_eV": -0.17, "rev-vdW-DF2_prefactor_over_the_top_at_300_°C_per_s": "1.1e+12", "log10_rate_constant_per_s": {"rev-vdW-DF2": [11.1, 11.3, 11.5], "r²SCAN+rVV10": [12.2, 12.2, 12.2], "optB88-vdW": [10.2, 10.6, 10.8], "RPBE": [8.6, 9.2, 9.7], "range": [3.6, 3.0, 2.5], "range_without_RPBE": [2.0, 1.6, 1.4]}}, "backward": {"rev-vdW-DF2_zero_point_change_to_the_top_eV": -0.04, "rev-vdW-DF2_prefactor_over_the_top_at_300_°C_per_s": "3.1e+12", "log10_rate_constant_per_s": {"rev-vdW-DF2": [5.2, 6.5, 7.4], "r²SCAN+rVV10": [4.2, 5.7, 6.7], "optB88-vdW": [5.4, 6.7, 7.5], "RPBE": [5.1, 6.4, 7.3], "range": [1.2, 1.0, 0.8], "range_without_RPBE": [1.2, 1.0, 0.8]}}}, "in_rev-vdW-DF2": {"apart": {"(EtCp)*": "C to 1 Co (×2); C to 1 Al and 1 Co", "cyclo[C(CHCH3)CHCHCHCH]*": "C to 1 Al; C to 1 Co (×2); C to 1 Al and 1 Co (×2)", "H*": "H to 2 Co"}, "along_the_path": {"before": {"eV_against_the_top_on_the_structures_mesh": -0.27, "parting_C5–H7_Å": 1.12, "bonded": "C to 1 Co (×2); C to 1 Al and 1 Co"}, "top": {"eV_against_the_top_on_the_structures_mesh": 0.0, "parting_C5–H7_Å": 1.46, "bonded": "H to 1 Co; C to 1 Al; C to 1 Co (×3); C to 1 Al and 1 Co"}, "after": {"eV_against_the_top_on_the_structures_mesh": -0.7, "parting_C5–H7_Å": 3.57, "bonded": "H to 2 Co; C to 1 Al; C to 1 Co (×2); C to 1 Al and 1 Co (×2)"}}, "at_the_top": {"bonds_to_the_slab_Å": {"H7–Co(s)": [1.69], "C8–Al(s)": [2.55], "C9–Co(s)": [2.23], "C11–Co(s)": [2.07], "C13–Co(s)": [2.15], "C13–Al(s)": [2.38], "C15–Co(s)": [2.1]}, "own_bonds_Å": {"C1–C5": 1.51, "C5–C8": 1.41, "C8–C9": 1.46, "C9–C11": 1.45, "C11–C13": 1.5, "C8–C15": 1.45, "C13–C15": 1.44}, "bader_charge_e": -0.86, "bader_charges_e": {"C1": 0.02, "C5": -0.03, "C8": -0.11, "C9": -0.18, "C11": -0.2, "C13": -0.32, "C15": -0.14}, "work_function_eV": {"clean": 5.0, "with_it": 3.99}, "d_band_centre_of_the_bonded_atoms_when_clean_eV": -0.72, "largest_move_of_a_slab_atom_Å": 0.22, "wavenumbers_cm-1": "680i 82 108 133 150 183 220 225 296 332 416 458 571 581 635 696 741 796 814 818 877 886 897 931 974 987 1017 1036 1067 1159 1192 1224 1252 1284 1314 1337 1363 1421 1426 1500 2884 2960 3009 3021 3027 3049 3077 3090", "structure_Å": "C1 0.00 0.00 3.09; H2 0.48 0.71 2.39; H3 -1.06 0.29 3.17; H4 0.47 0.13 4.08; C5 0.14 -1.42 2.62; H6 -0.56 -2.15 3.06; H7 -0.55 -1.41 1.34; C8 1.41 -1.96 2.31; C9 2.67 -1.25 2.06; H10 2.85 -0.26 2.47; C11 3.72 -2.23 1.88; H12 4.69 -2.12 2.38; C13 3.05 -3.57 1.83; H14 3.56 -4.45 2.24; C15 1.64 -3.37 2.04; H16 1.00 -4.15 2.46; Co(s) -1.33 -1.37 -0.16; Al(s) 1.08 -1.34 -0.14; Co(s) 3.52 -1.39 0.01; Al(s) 4.44 -3.74 -0.09; Co(s) 1.96 -3.70 -0.02"}}, "run_times": ["a search for a fragment's poses with the learned potential PET-MAD (80 atoms): 745 s on 16 vCPUs (Intel Xeon).", "a search for a step's saddles with the learned potential PET-MAD (80 atoms): 922 s on 16 vCPUs (AMD EPYC).", "rev-vdW-DF2 search for a saddle and its ends in our DFT code, with the learned potential PET-MAD choosing the steps (80 atoms): 560 s on 16 vCPUs (AMD EPYC).", "rev-vdW-DF2 relaxation of a slab in our DFT code (64 atoms): 17 s on 16 vCPUs (AMD EPYC).", "rev-vdW-DF2 single point on a slab in our DFT code, with a search for lower electronic states, 3 runs (64 to 80 atoms): 11 to 283 s each on 16 vCPUs (AMD EPYC).", "r²SCAN+rVV10 single point on a slab in our DFT code, with a search for lower electronic states, 2 runs (64 to 80 atoms): 66 to 213 s each on 16 vCPUs (AMD EPYC, Intel Xeon).", "optB88-vdW single point on a slab in our DFT code, with a search for lower electronic states, 2 runs (64 to 80 atoms): 23 to 44 s each on 16 vCPUs (AMD EPYC, Intel Xeon).", "RPBE single point on a slab in our DFT code, with a search for lower electronic states, 2 runs (64 to 80 atoms): 18 to 63 s each on 16 vCPUs (AMD EPYC, Intel Xeon).", "searches for saddles and their ends with a learned potential, and not DFT (80 atoms): 15 s on one shared H100.", "rev-vdW-DF2 force constants of an adsorbate by finite differences in our DFT code, 3 runs (80 atoms): 422 to 635 s each on 16 vCPUs (AMD EPYC, Intel Xeon)."]}